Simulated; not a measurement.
{"formula": "BaAgNbS4", "space_group": "P2_1/m", "property": "electric field gradients and quadrupole couplings", "method": {"name": "r²SCAN+rVV10", "program": "dft", "known_error": "In our tests on 74 crystals, 83 quadrupole couplings of various elements lay typically 10% from the measured ones, and within 25% four times in five, though small ones can be far off."}, "notes": ["The gradients are for atoms at rest. Vzz is the tensor's principal value of largest size. A coupling is the size of eQVzz/h, for the isotope's tabulated quadrupole moment Q (Stone, IAEA, INDC(NDS)-0833, 2021). A site's number counts its element's sites in the structure's order.", "The remaining notes are on the crystal's structure and ground state.", "r²SCAN+rVV10 puts Cu's and Ag's filled d levels too high, so such a compound's gap is typically 0.6 to 1.1 eV too narrow, and can close."], "structure": {"cell": {"a": 6.093, "b": 7.125, "c": 8.524, "beta": 104.82}, "sites": [["Ag", "2e", 0.2096, 0.25, 0.3714], ["Ba", "2e", 0.2546, 0.25, 0.9194], ["Nb", "2e", 0.6991, 0.25, 0.3147], ["S", "2e", 0.8575, 0.25, 0.0959], ["S", "2e", 0.9565, 0.25, 0.5602], ["S", "4f", 0.4621, -0.0022, 0.2716]], "relaxed_in": "r²SCAN+rVV10", "starting_structure": "a calculated one from the Alexandria database"}, "values": {"sites": {"Ag": {"Vzz_1e21_V_per_m2": -8.63, "asymmetry": 0.58}, "Ba": {"Vzz_1e21_V_per_m2": -7.5, "asymmetry": 0.44, "isotope": "137Ba", "quadrupole_coupling_size_MHz": 42.8, "highest_NQR_line_MHz": 22.1}, "Nb": {"Vzz_1e21_V_per_m2": -5.78, "asymmetry": 0.17, "Vzz_axis": "towards a neighbouring S", "isotope": "93Nb", "quadrupole_coupling_size_MHz": 44.7, "highest_NQR_line_MHz": 7.44}, "S1": {"Vzz_1e21_V_per_m2": 1.99, "asymmetry": 0.13, "isotope": "33S", "quadrupole_coupling_size_MHz": 3.34, "highest_NQR_line_MHz": 1.68}, "S2": {"Vzz_1e21_V_per_m2": 5.75, "asymmetry": 0.37, "isotope": "33S", "quadrupole_coupling_size_MHz": 9.64, "highest_NQR_line_MHz": 4.93}, "S3": {"Vzz_1e21_V_per_m2": 3.66, "asymmetry": 0.21, "isotope": "33S", "quadrupole_coupling_size_MHz": 6.14, "highest_NQR_line_MHz": 3.09}}}, "ground_state": {"method": "r²SCAN+rVV10", "program": "dft", "energy_above_hull_meV_per_atom": 64, "magnetic_order": "none"}, "notes_on_the_results": {"notes": ["By Löwdin's projections, Nb's d orbitals hold 3.90 electrons, and dxy + dx²−y² − (dxz + dyz)/2 − dz² is −0.10, with z along the axis of Vzz. These counts move charge from anions to cations, so they compare only between sites with like neighbours, and to about 0.03 electron. A positive imbalance makes Vzz more positive, but uneven p orbitals, which aren't counted, often outweigh it."]}, "run_times": {"this_property": ["r²SCAN+rVV10 single point with electric field gradients (14 atoms, 120 k-points): 18 s on 16 vCPUs (AMD EPYC).", "r²SCAN+rVV10 single point (14 atoms, 120 k-points): 13 s on 16 vCPUs (AMD EPYC).", "Together these used 8.3 vCPU-minutes."]}}